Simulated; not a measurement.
{"material": "amorphous SiO₂/largely crystalline HfO₂ with an oxide layer of 50% C and 50% Gd", "family": "dipole layers between amorphous silica and largely crystalline hafnia", "design": {"dopant": "Gd", "codopant": "C", "share": 50}, "added_cations_1e14_per_cm2": {"C": 3.63, "Gd": 3.63}, "method": "Learned potentials made this structure. NEP89 quenched the two films, and PET-MAD relaxed them, and then, with every mass set to 25 u, melted the middle of the stack at 5000 K, held it at 3200 K for 4.5 ps, cooled it to 1400 K in 9 ps and then to 100 K, and relaxed it. r²SCAN in VASP at 420 eV (PAW, Γ point, dipole correction) then relaxed it for up to 12 steps, towards 0.12 eV/Å. Atoms tagged 0 stayed where the potentials put them, and those tagged 2 moved as one body. A threshold shift is the vacuum step of a blank, which is the same stack with a layer of HfO₂, less this stack's. The learned potential is poor for open 4f shells, so it melted Y in place of Gd, and only the DFT relaxation tells the two apart. There Gd is trivalent, with its 4f electrons held in the core, so their levels are left out of the gap. In trials with C alone, no chain of bonds joined the silica to the hafnia in 12 of 16 cells. The shift of such a cell is that of two separate faces with the oxide between them, and not of a bonded gate stack. About half of the carbon was free CO₂. Our DFT code has no PAW file of Eu, Gd or Yb with 4f in the core, so VASP calculated these cells. The undoped ones are our DFT code's.", "check_against_measurements": "This method missed its check: for six elements, differences between mean shifts were 0.32 V off, where 0.25 was allowed and predicting no change gives 0.44. That supports a large change's direction, and not its size. The other quantities are unchecked. No measured shift was compared for C. Measured with Gd alone, in other stacks: about −0.35 V from a cap of unknown dose, though +0.11 V without the gate's silicon overlayer (Caraveo-Frescas et al., Applied Physics Letters, 2012).", "limits": "There is no silicon channel, gate metal or fixed charge, and the layer was put at the interface by hand. The potentials have no explicit long-range electrostatics. PET-MAD's energies favour large dipoles more than r²SCAN's do, so it probably exaggerates differences between layers. The slab's free faces can set its gap. The melt's height is fixed by an assumed volume for each oxide, which the added thickness mostly repeats.", "note": "This is one small glass. Its step scatters from glass to glass by 0.6 to 1.2 V, depending on the layer, so only the mean of many is a prediction. A state's shares are of its weight inside VASP's PAW spheres, and another division would give other shares.", "zero_of_the_shifts": "The blank only adds HfO₂ to HfO₂, which should shift nothing, yet its vacuum step lies 0.26 ± 0.05 V from that of the stack with no layer, for an unknown cause. So the zero of these shifts is unsure by about that much, and those from the blank were mostly more negative than the measured ones.", "threshold_shift_of_all_cells_V": {"mean": -0.53, "standard_error": 0.09, "cells": 125, "mean_from_the_stack_with_no_layer": -0.276}, "r2SCAN": {"vacuum_step_hafnia_less_silica_eV": -1.447, "slab_gap_eV": 4.259, "highest_filled_state_shares": {"O": 0.96, "Si": 0.01, "Hf": 0.0, "Gd": 0.03, "C": 0.0}, "lowest_empty_state_shares": {"O": 0.15, "Si": 0.0, "Hf": 0.84, "Gd": 0.01, "C": 0.0}, "threshold_shift_V": -0.137, "largest_force_left_eV_per_angstrom": 0.198, "dopants": {"C": {"effective_coordination_number": 2.72, "oxygen_bond_angstrom": 1.259, "share_of_its_oxygens_on_Si": 0.0, "share_of_its_oxygens_on_Hf": 0.36}, "Gd": {"effective_coordination_number": 5.03, "oxygen_bond_angstrom": 2.272, "share_of_its_oxygens_on_Si": 0.47, "share_of_its_oxygens_on_Hf": 0.21}}, "Si_O_Si_bridges": 43, "oxygens_on_one_Si": 10, "O_O_bonds": 0}, "structure_from_the_learned_potentials": {"cell_angstrom": [10.5, 10.5, 30.0], "elements": "O O Si O O O O Si O O O Si O O O Si O Si Si O O O O O O O Si O Si Si O O O Si O O Si O Si O Si O O O O Si O O Si O Si O O O O Si O O Si O O Si Si O O Si Si O Si Si O O O Hf O Hf O Hf Hf Hf Hf Hf O O O O O Hf O O O O O O O Hf O Hf O Hf O Hf O O Hf O Hf O Hf O O O Hf O O O O Hf O O O O O Hf O Hf Hf O O O Hf O Hf O O O O Hf O Hf O O O O O O Gd O O C O Gd Gd O Gd O O O O O C O C C O O", "tags": "0111011001111001111101001101100101010000011001100000110001111011000011011112221212222212111212112221222111221211112221221212112112111111222221211111111111111111111111", "positions_angstrom": [[8.967, 6.445, 8.38], [10.329, 9.409, 12.819], [8.678, 0.402, 17.488], [4.813, 6.739, 9.978], [9.405, 0.626, 8.266], [7.56, 5.328, 12.194], [9.331, 4.729, 10.463], [9.169, 3.607, 6.511], [5.308, 5.463, 5.552], [3.909, 2.373, 11.259], [2.307, 7.175, 14.966], [7.244, 6.924, 11.989], [4.662, 10.238, 11.53], [7.286, 8.563, 8.144], [1.901, 3.538, 7.793], [3.276, 9.38, 11.426], [8.393, 0.44, 10.669], [2.057, 4.374, 9.154], [9.608, 10.452, 9.731], [2.81, 9.482, 9.876], [4.008, 9.13, 7.633], [3.683, 4.612, 9.21], [6.119, 5.39, 7.985], [0.86, 5.498, 9.053], [6.33, 1.716, 11.17], [0.408, 0.37, 10.619], [3.455, 10.267, 8.628], [10.007, 4.732, 13.035], [1.552, 2.264, 14.126], [6.698, 5.622, 6.433], [3.082, 10.198, 5.471], [2.266, 10.207, 12.357], [2.336, 0.606, 7.804], [0.702, 0.068, 12.211], [7.866, 4.524, 6.086], [9.01, 4.431, 18.974], [9.377, 0.523, 6.639], [7.292, 7.122, 6.077], [1.704, 3.716, 6.19], [3.676, 7.601, 5.337], [1.979, 0.696, 6.209], [3.295, 7.812, 11.842], [5.65, 6.934, 12.341], [3.804, 6.419, 7.517], [4.608, 0.813, 9.151], [3.011, 3.631, 11.719], [8.481, 2.832, 12.165], [8.884, 2.026, 6.187], [8.414, 7.812, 9.054], [9.402, 3.874, 8.096], [4.685, 5.792, 8.708], [0.396, 0.261, 6.062], [1.814, 3.69, 10.608], [2.383, 3.336, 13.195], [2.661, 4.949, 5.627], [9.754, 5.168, 9.001], [0.123, 4.007, 5.829], [10.469, 8.356, 17.048], [7.76, 1.362, 11.829], [3.693, 5.124, 11.881], [7.672, 7.363, 10.457], [7.172, 8.71, 6.51], [8.874, 4.437, 11.961], [0.553, 3.17, 15.034], [8.358, 9.813, 6.141], [4.127, 9.036, 6.016], [3.829, 6.07, 5.934], [2.122, 2.226, 5.634], [4.327, 6.592, 11.532], [4.881, 1.172, 10.757], [5.762, 9.239, 5.844], [9.597, 8.85, 9.431], [10.314, 2.134, 20.49], [7.383, 3.098, 19.314], [3.89, 7.121, 16.616], [3.898, 9.418, 23.128], [0.396, 5.537, 24.608], [2.145, 1.582, 24.231], [7.196, 8.384, 19.249], [7.393, 4.174, 23.138], [5.577, 5.856, 20.481], [2.146, 6.834, 24.236], [9.136, 5.585, 22.656], [7.398, 7.982, 24.663], [9.134, 0.334, 22.645], [0.396, 7.98, 24.659], [8.481, 1.943, 18.042], [0.396, 4.171, 23.133], [0.991, 1.964, 17.743], [5.177, 9.359, 19.51], [5.73, 4.345, 18.997], [5.649, 8.304, 22.847], [5.03, 1.732, 13.831], [2.145, 5.584, 22.653], [0.339, 5.043, 20.867], [3.762, 7.915, 18.865], [7.393, 2.729, 24.661], [7.395, 9.42, 23.128], [9.142, 3.058, 22.844], [8.972, 5.818, 20.494], [9.145, 8.304, 22.844], [0.395, 9.419, 23.13], [7.39, 0.287, 24.602], [6.474, 4.922, 16.336], [0.53, 8.76, 19.038], [7.512, 1.694, 20.728], [9.141, 1.584, 24.23], [5.644, 3.058, 22.847], [0.257, 3.226, 18.987], [5.647, 5.586, 22.655], [3.835, 3.137, 17.454], [7.222, 6.961, 20.786], [4.611, 4.993, 17.208], [9.039, 0.449, 15.913], [3.897, 0.284, 24.601], [2.147, 3.055, 22.842], [0.396, 2.728, 24.654], [9.264, 0.511, 20.605], [5.643, 0.335, 22.643], [3.896, 7.979, 24.658], [7.378, 4.44, 20.978], [2.146, 8.305, 22.844], [9.217, 7.545, 19.358], [5.647, 6.833, 24.241], [6.928, 2.944, 15.393], [4.041, 3.033, 19.507], [5.644, 1.58, 24.231], [5.766, 7.046, 18.633], [4.044, 4.417, 21.053], [0.388, 0.287, 24.601], [5.726, 0.554, 20.453], [8.541, 4.418, 15.591], [2.302, 5.6, 20.508], [1.738, 7.272, 19.56], [9.924, 7.303, 15.187], [2.429, 9.453, 18.31], [7.392, 5.538, 24.618], [9.144, 6.835, 24.24], [3.892, 2.727, 24.661], [3.896, 4.171, 23.135], [2.143, 0.332, 22.648], [5.755, 1.858, 18.925], [3.896, 5.537, 24.61], [3.992, 7.139, 20.776], [7.883, 7.851, 13.091], [7.511, 9.804, 17.817], [8.855, 9.232, 14.235], [7.92, 0.686, 13.292], [2.089, 3.761, 19.546], [3.082, 6.586, 15.724], [0.397, 6.161, 16.813], [0.675, 5.372, 14.667], [2.706, 1.028, 17.085], [0.199, 9.551, 20.916], [8.979, 2.34, 14.563], [3.923, 1.408, 20.587], [9.78, 10.393, 18.643], [4.969, 0.642, 15.877], [2.421, 1.282, 15.025], [3.147, 5.262, 15.689], [7.319, 4.102, 15.77], [3.581, 5.714, 18.769], [4.987, 1.201, 14.845], [10.425, 7.264, 16.385], [7.479, 9.672, 20.845], [0.487, 1.436, 13.15]]}, "structure_after_r2SCAN": {"cell_angstrom": [10.5, 10.5, 30.0], "elements": "O O Si O O O O Si O O O Si O O O Si O Si Si O O O O O O O Si O Si Si O O O Si O O Si O Si O Si O O O O Si O O Si O Si O O O O Si O O Si O O Si Si O O Si Si O Si Si O O O Hf O Hf O Hf Hf Hf Hf Hf O O O O O Hf O O O O O O O Hf O Hf O Hf O Hf O O Hf O Hf O Hf O O O Hf O O O O Hf O O O O O Hf O Hf Hf O O O Hf O Hf O O O O Hf O Hf O O O O O O Gd O O C O Gd Gd O Gd O O O O O C O C C O O", "tags": "0111011001111001111101001101100101010000011001100000110001111011000011011112221212222212111212112221222111221211112221221212112112111111222221211111111111111111111111", "positions_angstrom": [[8.967, 6.445, 8.38], [10.306, 9.464, 12.782], [8.776, 0.451, 17.379], [4.816, 6.748, 9.971], [9.405, 0.626, 8.266], [7.541, 5.288, 12.154], [9.365, 4.747, 10.473], [9.169, 3.607, 6.511], [5.308, 5.463, 5.552], [3.932, 2.391, 11.254], [2.34, 7.284, 14.872], [7.258, 6.895, 11.982], [4.662, 10.25, 11.536], [7.286, 8.563, 8.144], [1.901, 3.538, 7.793], [3.283, 9.386, 11.425], [8.393, 0.357, 10.669], [2.055, 4.375, 9.152], [9.618, 10.434, 9.714], [2.813, 9.483, 9.878], [4.008, 9.13, 7.633], [3.68, 4.615, 9.213], [6.119, 5.39, 7.985], [0.86, 5.498, 9.053], [6.343, 1.697, 11.11], [0.419, 0.39, 10.583], [3.455, 10.267, 8.628], [9.936, 4.587, 13.078], [1.606, 2.263, 14.094], [6.698, 5.622, 6.433], [3.082, 10.198, 5.471], [2.261, 10.204, 12.344], [2.336, 0.606, 7.804], [0.71, 0.098, 12.174], [7.866, 4.524, 6.086], [9.08, 4.475, 18.839], [9.377, 0.523, 6.639], [7.292, 7.122, 6.077], [1.704, 3.716, 6.19], [3.676, 7.601, 5.337], [1.979, 0.696, 6.209], [3.313, 7.823, 11.838], [5.666, 6.93, 12.334], [3.804, 6.419, 7.517], [4.608, 0.813, 9.151], [3.031, 3.649, 11.703], [8.472, 2.787, 12.066], [8.884, 2.026, 6.187], [8.414, 7.812, 9.054], [9.402, 3.874, 8.096], [4.685, 5.792, 8.708], [0.396, 0.261, 6.062], [1.822, 3.687, 10.606], [2.411, 3.374, 13.187], [2.661, 4.949, 5.627], [9.754, 5.168, 9.001], [0.123, 4.007, 5.829], [10.527, 8.405, 16.926], [7.75, 1.315, 11.791], [3.695, 5.145, 11.87], [7.681, 7.366, 10.461], [7.172, 8.71, 6.51], [8.851, 4.389, 11.931], [0.631, 3.154, 15.038], [8.358, 9.813, 6.141], [4.127, 9.036, 6.016], [3.829, 6.07, 5.934], [2.122, 2.226, 5.634], [4.34, 6.606, 11.525], [4.881, 1.175, 10.746], [5.762, 9.239, 5.844], [9.621, 8.832, 9.406], [10.417, 2.179, 20.37], [7.449, 3.157, 19.17], [3.954, 7.194, 16.501], [3.981, 9.468, 22.952], [0.48, 5.587, 24.432], [2.228, 1.632, 24.055], [7.27, 8.429, 19.116], [7.476, 4.224, 22.962], [5.655, 5.91, 20.33], [2.229, 6.884, 24.06], [9.219, 5.634, 22.48], [7.481, 8.032, 24.486], [9.217, 0.384, 22.468], [0.479, 8.03, 24.482], [8.558, 1.969, 17.965], [0.479, 4.221, 22.957], [1.058, 2.056, 17.654], [5.253, 9.409, 19.387], [5.799, 4.413, 18.842], [5.732, 8.354, 22.671], [5.098, 1.682, 13.791], [2.228, 5.633, 22.476], [0.415, 5.082, 20.684], [3.833, 7.967, 18.743], [7.476, 2.779, 24.484], [7.478, 9.47, 22.952], [9.225, 3.108, 22.668], [9.046, 5.866, 20.339], [9.228, 8.354, 22.668], [0.478, 9.469, 22.953], [7.473, 0.337, 24.426], [6.49, 5.052, 16.19], [0.602, 8.798, 18.922], [7.59, 1.751, 20.581], [9.224, 1.633, 24.054], [5.727, 3.107, 22.67], [0.346, 3.313, 18.902], [5.73, 5.636, 22.478], [3.902, 3.215, 17.332], [7.302, 7.007, 20.625], [4.661, 5.064, 17.072], [9.166, 0.528, 15.82], [3.98, 0.334, 24.425], [2.23, 3.104, 22.665], [0.479, 2.777, 24.477], [9.339, 0.58, 20.448], [5.726, 0.384, 22.466], [3.979, 8.029, 24.482], [7.45, 4.494, 20.82], [2.229, 8.354, 22.668], [9.298, 7.59, 19.23], [5.73, 6.883, 24.064], [6.972, 3.016, 15.376], [4.124, 3.094, 19.365], [5.727, 1.63, 24.055], [5.826, 7.112, 18.51], [4.133, 4.474, 20.894], [0.471, 0.336, 24.425], [5.811, 0.613, 20.293], [8.606, 4.479, 15.617], [2.387, 5.658, 20.354], [1.812, 7.325, 19.433], [9.982, 7.275, 15.101], [2.482, 9.484, 18.2], [7.476, 5.587, 24.442], [9.228, 6.884, 24.064], [3.976, 2.776, 24.484], [3.979, 4.221, 22.959], [2.226, 0.382, 22.472], [5.838, 1.928, 18.787], [3.979, 5.586, 24.434], [4.069, 7.181, 20.637], [7.926, 7.778, 13.101], [7.613, 9.835, 17.684], [8.851, 9.237, 14.234], [7.887, 0.688, 13.274], [2.19, 3.827, 19.416], [3.128, 6.678, 15.608], [0.489, 6.196, 16.756], [0.756, 5.343, 14.606], [2.765, 1.037, 17.028], [0.269, 9.605, 20.773], [9.021, 2.417, 14.469], [4.004, 1.452, 20.412], [9.884, 10.436, 18.516], [5.089, 0.591, 15.857], [2.506, 1.266, 14.939], [3.187, 5.345, 15.565], [7.366, 4.191, 15.724], [3.649, 5.78, 18.634], [5.097, 1.144, 14.815], [10.494, 7.286, 16.298], [7.565, 9.729, 20.683], [0.531, 1.476, 13.097]]}, "run_times": ["melt and quench of 2 cells with the learned potential PET-MAD, 64 runs (166 atoms): 3,452 to 7,091 s each on 4 vCPUs (AMD EPYC).", "r²SCAN relaxation in VASP, 126 runs (166 atoms): 1,033 to 8,499 s each on 16 vCPUs (AMD EPYC, Intel Xeon).", "HSE06 single point in VASP, 4 runs (166 atoms): 1,476 to 3,916 s each on 16 vCPUs (AMD EPYC)."]}